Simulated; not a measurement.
{"formula": "Ba2TeSe", "space_group": "R-3m", "property": "infrared spectrum", "method": {"name": "r²SCAN+rVV10, from the harmonic vibrations at Γ and the Born charges, with the response to a field in r²SCAN", "program": "dft", "known_error": "In our tests of r²SCAN on 200 measured infrared and Raman lines of 41 crystals, half of the frequencies were within 1.6% and nine in ten within 7%, soft ones worst, but no intensity was compared with a measurement."}, "notes": ["By symmetry, the optical modes are A1g + Eg, seen in Raman spectra alone; and 2A2u + 2Eu, seen in infrared spectra alone.", "Only a few kinds of bond are examined in naming a mode's motion, so it may also stretch others.", "The lines are at their harmonic, transverse frequencies. Stability away from Γ wasn't calculated. Intensities are areas, averaged over directions and for a mole of the formula as it's written. A relative one has the largest as 100, and is null where symmetry forbids the line. Brackets give the direction of the field that is absorbed. Only the main shares of the kinetic energy are given.", "The values leave out spin–orbit coupling.", "The remaining notes are on the crystal's structure and ground state.", "The gap in r²SCAN+rVV10 is typically 20 to 30% too narrow, by our tests.", "With spin–orbit coupling a gap in r²SCAN+rVV10 is usually too narrow, so it needn't be nearer the real one than the gap without."], "structure": {"cell": {"a": 4.81, "c": 23.646}, "sites": [["Ba", "6c", 0, 0, 0.2451], ["Te", "3a", 0, 0, 0], ["Se", "3b", 0, 0, 0.5]], "relaxed_in": "r²SCAN+rVV10", "starting_structure": "a calculated one from the Alexandria database"}, "values": {"infrared_active_lines": 4, "strongest_line_cm-1": 106, "its_intensity_km_per_mol": 398, "total_intensity_km_per_mol": 668, "highest_polar_longitudinal_frequency_cm-1": 159, "lines": [{"frequency_cm-1": 74, "symmetry": "Eg", "relative_intensity": null, "raman_active": true, "kinetic_energy": "Ba 100%"}, {"frequency_cm-1": 91, "symmetry": "Eu (⊥ c)", "relative_intensity": 12, "raman_active": false, "kinetic_energy": "Te 70%, Se 19%", "motion": "stretches Ba–Te"}, {"frequency_cm-1": 104, "symmetry": "A2u (∥ c)", "relative_intensity": 49, "raman_active": false, "kinetic_energy": "Te 46%, Ba 42%", "motion": "stretches Ba–Te"}, {"frequency_cm-1": 106, "symmetry": "Eu (⊥ c)", "relative_intensity": 100, "raman_active": false, "kinetic_energy": "Se 65%, Ba 32%", "motion": "stretches Ba–Se"}, {"frequency_cm-1": 120, "symmetry": "A2u (∥ c)", "relative_intensity": 7, "raman_active": false, "kinetic_energy": "Se 72%, Te 27%", "motion": "stretches Ba–Se"}, {"frequency_cm-1": 122, "symmetry": "A1g", "relative_intensity": null, "raman_active": true, "kinetic_energy": "Ba 100%"}]}, "ground_state": {"method": "r²SCAN+rVV10", "program": "dft", "energy_above_hull_meV_per_atom": 12, "magnetic_order": "none"}, "notes_on_the_results": {"notes": ["The Born charges, as means over directions and each element's atoms, are 2.54 for Ba, −2.45 for Te and −2.63 for Se."]}, "run_times": {"this_property": ["r²SCAN+rVV10 finite-difference Γ-point phonons with their ground state (4 atoms, 108 k-points): 11 s on 16 vCPUs (AMD EPYC).", "r²SCAN DFPT permittivity and Born charges with their ground state (4 atoms, 108 k-points, further k-points of its own for the field's response): 23 s on 4 vCPUs (AMD EPYC).", "Together these used 4.5 vCPU-minutes."]}}